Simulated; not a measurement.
{"subject": "A step of wet etching: the Si–N bond of Si(NH₂)₂F–NHSiH₃, attacked in water by H₃O⁺ (hydrolysis), with 4 further water molecules", "context": "The cluster is a free molecule that stands for one site of silicon nitride, with no lattice to hold it. The etchant is met in acid baths. Clusters and etchants are crossed systematically, so this needn't be a workable etch, and one step's rate isn't a film's etch rate.", "cluster_smiles": "N[Si:1](N)(F)[NH:2][SiH3]", "etchant_smiles": "[OH3+:3]", "numbered_atoms": "1 is the centre, 2 leaves it, and 3 or an atom like it attacks. Protons on N, O, S and halogens are free to move, so the names are of the starting forms.", "total_charge": 1, "method": {"search": "A learned potential (OrbMol-v2), with a correction for the solvent that we fitted to DFT, searched at random for the complexes, intermediates and saddles, with protons passing directly or by way of the other molecules. It kept only paths on which the named etchant breaks the named bond, though a water may bind the centre too, and which leave the cluster's other bonds whole. So an attack by another of the molecules, on another bond or on a capping group may be faster. Most of that search ran on a quicker network that we taught to copy the potential, which then refined the lowest. All structures are closed shells, so no path by way of radicals, or of the solid's own electrons and holes, was searched.", "structures_and_vibrations": "B3LYP-D4 in PySCF, in a C-PCM continuum of water with SMD's radii (but at least 2 Å for metals), then converged the lowest candidates, followed each saddle downhill to both its ends by relaxations in short steps, and gave the vibrations, by differences of its forces. Its basis is def2-SVP on H to F, and def2-TZVP on heavier atoms without the main groups' f functions, with diffuse functions on N, chalcogens and halogens. Every structure, vibration and energy here is from DFT or beyond. ", "energies": "Final energies are single points by PySCF, in the def2-TZVPD basis with density fitting, in SMD's continuum of water at 25 °C, with SMD18's radii for Br and I and at least 2 Å for each metal. Elements past Kr have def2's scalar-relativistic core potentials, and there is no other relativity, no spin–orbit coupling and no counterpoise correction. The second continuum is C-PCM, with 1.2 times the van der Waals radii (1.32 Å for H, and at least 2.4 Å for metals) and no surface tensions. The values in a vacuum are on the same structures. There most ions with two or more negative charges don't bind their last electrons, which only the basis holds in. CCSD(T) is a composite estimate of its basis limit in a vacuum, with ωB97M-V's solvation energy added: Hartree–Fock in quadruple zeta, MP2's correlation extrapolated from triple and quadruple zeta (both by PySCF), and Psi4's DLPNO-CCSD(T) less its local MP2 in triple zeta, with its normal cut-offs, but for a tight one on pairs and looser ones on triples. The bases are jun-cc-pV(n+d)Z for H, B to F and Al to Cl, cc-pwCVnZ for the d block, and aug-cc-pwCVnZ less its highest diffuse shell for the heavier p block, with core potentials from Cu on. The d block's outer cores and the heavier p block's d shells are correlated, and other cores are frozen. On 14 small reactions of ours, the local approximation was 0.014 eV (0.6% of their mean size) from canonical CCSD(T) on average, and at most 0.04 eV (3%), and bound every complex a little too weakly.", "charges_and_bond_orders": "Charges, Wiberg's bond orders (both in intrinsic atomic orbitals) and frontier levels are ωB97M-V's in SMD. Atoms are numbered by their lines in that point's own structure, and angles are in degrees.", "free_energies": "A free energy adds to each method's energy the zero-point and thermal terms of a rigid rotor and harmonic oscillator, with Grimme's free-rotor entropy for soft modes, at 1 mol/L. Each state is the lowest arrangement that was found for it, with no symmetry number or entropy of conformers, so values are for one bond. Changes of conformer and of hydrogen bonds, the moves of protons away from an intermediate's centre or within the reactants' and products' complexes, and a metal's uptake of water are all taken to be fast.", "barriers_and_rates": "The barrier is the largest rise in free energy along the path, from the separate reactants, their complex, or any intermediate that is reached before that rise's top. B3LYP-D4, with estimated thermal terms, judges which minima off the path are so reached. But where such a minimum seemed deep enough to raise the barrier, and its way in lay within about 30 kJ/mol of that top, ωB97M-V at 25 °C settles it for all methods. Every method's barrier is along the path that is lowest by ωB97M-V, which needn't be its own lowest. Rates are Eyring's, with no tunnelling or recrossing. The continuum is that of pure water at 25 °C at every temperature, which is a rough stand-in for a hot or concentrated bath, and its own entropy is counted in the energy. Bringing molecules together costs a gas's entropy here, so a barrier from the separate reactants probably grows too fast with temperature, by roughly 15 kJ/mol in 100 K, and these rates give no reliable activation energy."}, "known_errors": "These calculations missed their check against measurements, in every method. On 31 measured rates of molecules in water, ωB97M-V's barriers are 13 kJ/mol (17%) off on average, which is over a hundredfold in rate. It orders 49 of 53 clearly different pairs of molecules' rates rightly, but its differences are about as far off as the measured ones are large. Against 19 etch rates of Si, Ge and their compounds, each taken as one site's barrier, it's 27 kJ/mol (30%) off, and orders only 16 of 21 clear pairs rightly, so it doesn't predict selectivities. Its 22 activation energies are 30 kJ/mol (51%) too low on average. No molecule tested an oxidation, fluoride's attack on Si, or any bond of Si or Ge but Si–O, and nothing tested HfO₂, ZrO₂, a low-k film or any III–V compound but AlN. For Si–N bonds, ωB97M-V's barriers are 38 kJ/mol (40%) too low on average against six etch rates of silicon nitride, and they wrongly make it faster than silica in dilute HF. Water's own path also runs in such a bath, so a barrier above water's doesn't mean that this etchant slows the step. In our own tests, three new searches in place of the one, with an earlier and less thorough way of following them up, moved 102 barriers by 4 kJ/mol (6%) on average, 13 of them by over 10, and by at most 26. Converging and vibrating the structures again in a triple-zeta basis on every atom moved 21 smaller cases' barriers by 1.2 kJ/mol (1.4%) on average, and by at most 4. The forces leave out the grid's response. Adding it, on a finer grid, moved 34 structures' free energies by 0.3 kJ/mol on average (0.4% of a typical barrier), and by at most 3.", "separate_reactants": {"about": "The zero of every level is the cluster alone at 1 mol/L, and the etchant together with its waters at 1 mol/L, each in the continuum.", "cluster": {"centre": "Si2", "centre's_charge": 1.85, "centre's_neighbours": [{"atoms": "Si2–N5", "group": "NH(Si), which leaves", "length_ang": 1.715, "bond_order": 0.76, "charge": -1.21, "hydrogen_bonds_accepted": 0}, {"atoms": "Si2–N1", "group": "NH₂", "length_ang": 1.704, "bond_order": 0.82, "charge": -1.06, "hydrogen_bonds_accepted": 0, "angle_from_the_leaving_atom": 121}, {"atoms": "Si2–N3", "group": "NH₂", "length_ang": 1.691, "bond_order": 0.86, "charge": -1.05, "hydrogen_bonds_accepted": 0, "angle_from_the_leaving_atom": 106}, {"atoms": "Si2–F4", "group": "F", "length_ang": 1.635, "bond_order": 0.59, "charge": -0.6, "hydrogen_bonds_accepted": 0, "angle_from_the_leaving_atom": 104}], "highest_filled_eV": -9.524, "lowest_empty_eV": 0.815}, "etchant_with_its_waters": {"molecules": "H₃O⁺ + 4 H₂O", "highest_filled_eV": -11.973}}, "mechanism": "associative: the centre takes a new group, and the bond breaks afterwards", "lowest_path_found": [{"point": "the reactants' complex", "molecules": "Si₂H₉N₃F⁺ + 5 H₂O", "free_energy_at_25_C_kJ_per_mol": {"ωB97M-V": -2.3, "PBE0-D3(BJ)": -7.3, "r²SCAN-D4": -3.8, "LC-ωPBE-D3(BJ)": -2.7, "ωB97M-V in C-PCM": -10.7}, "energy_without_thermal_terms_by_ωB97M-V_kJ_per_mol": -65.6, "centre": "Si2", "centre's_charge": 1.9, "centre's_neighbours": [{"atoms": "Si2–N5", "group": "NH(Si), which leaves", "length_ang": 1.675, "bond_order": 0.88, "charge": -1.21, "hydrogen_bonds_accepted": 0}, {"atoms": "Si2–N1", "group": "NH₃", "length_ang": 1.817, "bond_order": 0.57, "charge": -0.81, "hydrogen_bonds_accepted": 0, "angle_from_the_leaving_atom": 106}, {"atoms": "Si2–N3", "group": "NH₂", "length_ang": 1.674, "bond_order": 0.9, "charge": -1.05, "hydrogen_bonds_accepted": 0, "angle_from_the_leaving_atom": 113}, {"atoms": "Si2–F4", "group": "F", "length_ang": 1.612, "bond_order": 0.63, "charge": -0.58, "hydrogen_bonds_accepted": 0, "angle_from_the_leaving_atom": 116}]}, {"point": "saddle 1", "what": "Between the two ends of its descents, Si2–O9 forms.", "unstable_mode_per_cm": "55i", "that_mode_mostly_changes": ["Si2–O9"], "free_energy_at_25_C_kJ_per_mol": {"ωB97M-V": 12.9, "PBE0-D3(BJ)": 15.4, "r²SCAN-D4": 13.5, "LC-ωPBE-D3(BJ)": 14.8, "ωB97M-V in C-PCM": 13.1}, "energy_without_thermal_terms_by_ωB97M-V_kJ_per_mol": -56.5, "centre": "Si2", "centre's_charge": 1.89, "centre's_neighbours": [{"atoms": "Si2–N5", "group": "NH(Si), which leaves", "length_ang": 1.693, "bond_order": 0.82, "charge": -1.2, "hydrogen_bonds_accepted": 0}, {"atoms": "Si2–N1", "group": "NH₂", "length_ang": 1.675, "bond_order": 0.9, "charge": -1.04, "hydrogen_bonds_accepted": 0, "angle_from_the_leaving_atom": 125}, {"atoms": "Si2–N3", "group": "NH₃", "length_ang": 1.835, "bond_order": 0.55, "charge": -0.8, "hydrogen_bonds_accepted": 0, "angle_from_the_leaving_atom": 109}, {"atoms": "Si2–F4", "group": "F", "length_ang": 1.623, "bond_order": 0.61, "charge": -0.59, "hydrogen_bonds_accepted": 0, "angle_from_the_leaving_atom": 104}, {"atoms": "Si2–O9", "group": "OH₂", "length_ang": 2.703, "bond_order": 0.09, "charge": -0.74, "hydrogen_bonds_accepted": 1, "angle_from_the_leaving_atom": 84}]}, {"point": "intermediate 1", "what": "an adduct", "molecules": "Si₂H₁₁N₃OF⁺ + 4 H₂O", "free_energy_at_25_C_kJ_per_mol": {"ωB97M-V": -16.9, "PBE0-D3(BJ)": -19.4, "r²SCAN-D4": -25.7, "LC-ωPBE-D3(BJ)": -19.3, "ωB97M-V in C-PCM": -17.4}, "energy_without_thermal_terms_by_ωB97M-V_kJ_per_mol": -94.2, "centre": "Si2", "centre's_charge": 1.82, "centre's_neighbours": [{"atoms": "Si2–N5", "group": "NH(Si), which leaves", "length_ang": 1.719, "bond_order": 0.8, "charge": -1.18, "hydrogen_bonds_accepted": 0}, {"atoms": "Si2–N1", "group": "NH₃", "length_ang": 1.982, "bond_order": 0.44, "charge": -0.77, "hydrogen_bonds_accepted": 0, "angle_from_the_leaving_atom": 90}, {"atoms": "Si2–N3", "group": "NH₂", "length_ang": 1.73, "bond_order": 0.79, "charge": -1.01, "hydrogen_bonds_accepted": 1, "angle_from_the_leaving_atom": 129}, {"atoms": "Si2–F4", "group": "F", "length_ang": 1.694, "bond_order": 0.5, "charge": -0.63, "hydrogen_bonds_accepted": 0, "angle_from_the_leaving_atom": 92}, {"atoms": "Si2–O7", "group": "OH₂", "length_ang": 1.755, "bond_order": 0.54, "charge": -0.73, "hydrogen_bonds_accepted": 0, "angle_from_the_leaving_atom": 117}]}, {"point": "saddle 2", "what": "Between the two ends of its descents, H25 moves from O9 to O11.", "unstable_mode_per_cm": "521i", "that_mode_mostly_changes": ["O11–H25", "O9–H25"], "free_energy_at_25_C_kJ_per_mol": {"ωB97M-V": -19.6, "PBE0-D3(BJ)": -24.0, "r²SCAN-D4": -31.7, "LC-ωPBE-D3(BJ)": -24.0, "ωB97M-V in C-PCM": -17.8}, "energy_without_thermal_terms_by_ωB97M-V_kJ_per_mol": -90.2, "note": "By ωB97M-V, with the thermal terms, it lies under a neighbouring minimum, and so is no barrier from that side.", "centre": "Si2", "centre's_charge": 1.81, "centre's_neighbours": [{"atoms": "Si2–N5", "group": "NH(Si), which leaves", "length_ang": 1.723, "bond_order": 0.79, "charge": -1.18, "hydrogen_bonds_accepted": 0}, {"atoms": "Si2–N1", "group": "NH₂", "length_ang": 1.736, "bond_order": 0.77, "charge": -1.01, "hydrogen_bonds_accepted": 1, "angle_from_the_leaving_atom": 128}, {"atoms": "Si2–N3", "group": "NH₃", "length_ang": 1.985, "bond_order": 0.43, "charge": -0.77, "hydrogen_bonds_accepted": 0, "angle_from_the_leaving_atom": 90}, {"atoms": "Si2–F4", "group": "F", "length_ang": 1.703, "bond_order": 0.49, "charge": -0.63, "hydrogen_bonds_accepted": 0, "angle_from_the_leaving_atom": 92}, {"atoms": "Si2–O9", "group": "OH₂", "length_ang": 1.727, "bond_order": 0.58, "charge": -0.78, "hydrogen_bonds_accepted": 0, "angle_from_the_leaving_atom": 117}], "other_changing_bonds": [{"atoms": "O9–H25", "length_ang": 1.201, "bond_order": 0.42}, {"atoms": "O11–H25", "length_ang": 1.21, "bond_order": 0.42}]}, {"point": "intermediate 2", "what": "an adduct", "molecules": "Si₂H₁₀N₃OF + H₃O⁺ + 3 H₂O", "free_energy_at_25_C_kJ_per_mol": {"ωB97M-V": -22.6, "PBE0-D3(BJ)": -26.9, "r²SCAN-D4": -31.5, "LC-ωPBE-D3(BJ)": -26.9, "ωB97M-V in C-PCM": -19.2}, "energy_without_thermal_terms_by_ωB97M-V_kJ_per_mol": -96.8, "centre": "Si2", "centre's_charge": 1.82, "centre's_neighbours": [{"atoms": "Si2–N5", "group": "NH(Si), which leaves", "length_ang": 1.729, "bond_order": 0.77, "charge": -1.19, "hydrogen_bonds_accepted": 0}, {"atoms": "Si2–N1", "group": "NH₂", "length_ang": 1.746, "bond_order": 0.74, "charge": -1.01, "hydrogen_bonds_accepted": 1, "angle_from_the_leaving_atom": 124}, {"atoms": "Si2–N3", "group": "NH₃", "length_ang": 1.985, "bond_order": 0.43, "charge": -0.77, "hydrogen_bonds_accepted": 0, "angle_from_the_leaving_atom": 91}, {"atoms": "Si2–F4", "group": "F", "length_ang": 1.715, "bond_order": 0.48, "charge": -0.64, "hydrogen_bonds_accepted": 0, "angle_from_the_leaving_atom": 92}, {"atoms": "Si2–O9", "group": "OH", "length_ang": 1.703, "bond_order": 0.64, "charge": -0.85, "hydrogen_bonds_accepted": 1, "angle_from_the_leaving_atom": 118}], "imaginary_modes_counted_as_real_per_cm": ["106i"]}, {"point": "saddle 3", "what": "Between the two ends of its descents, H30 moves from O11 to N5.", "unstable_mode_per_cm": "826i", "that_mode_mostly_changes": ["N5–H30", "O11–H30"], "free_energy_at_25_C_kJ_per_mol": {"ωB97M-V": -19.0, "PBE0-D3(BJ)": -24.3, "r²SCAN-D4": -29.7, "LC-ωPBE-D3(BJ)": -25.5, "ωB97M-V in C-PCM": -20.0}, "energy_without_thermal_terms_by_ωB97M-V_kJ_per_mol": -84.6, "centre": "Si2", "centre's_charge": 1.82, "centre's_neighbours": [{"atoms": "Si2–N5", "group": "NH(Si), which leaves", "length_ang": 1.807, "bond_order": 0.61, "charge": -1.09, "hydrogen_bonds_accepted": 1}, {"atoms": "Si2–N1", "group": "NH₂", "length_ang": 1.703, "bond_order": 0.86, "charge": -1.04, "hydrogen_bonds_accepted": 0, "angle_from_the_leaving_atom": 121}, {"atoms": "Si2–N3", "group": "NH₃", "length_ang": 1.974, "bond_order": 0.44, "charge": -0.77, "hydrogen_bonds_accepted": 0, "angle_from_the_leaving_atom": 89}, {"atoms": "Si2–F4", "group": "F", "length_ang": 1.711, "bond_order": 0.49, "charge": -0.63, "hydrogen_bonds_accepted": 0, "angle_from_the_leaving_atom": 90}, {"atoms": "Si2–O9", "group": "OH", "length_ang": 1.682, "bond_order": 0.68, "charge": -0.88, "hydrogen_bonds_accepted": 1, "angle_from_the_leaving_atom": 114}], "other_changing_bonds": [{"atoms": "N5–H30", "length_ang": 1.353, "bond_order": 0.37}, {"atoms": "O11–H30", "length_ang": 1.175, "bond_order": 0.46}], "other_imaginary_modes_counted_as_real_per_cm": ["52i"]}, {"point": "intermediate 3", "what": "an adduct", "molecules": "Si₂H₁₁N₃OF⁺ + 4 H₂O", "free_energy_at_25_C_kJ_per_mol": {"ωB97M-V": -49.6, "PBE0-D3(BJ)": -49.3, "r²SCAN-D4": -53.5, "LC-ωPBE-D3(BJ)": -51.8, "ωB97M-V in C-PCM": -50.5}, "energy_without_thermal_terms_by_ωB97M-V_kJ_per_mol": -135.8, "centre": "Si2", "centre's_charge": 1.84, "centre's_neighbours": [{"atoms": "Si2–N5", "group": "NH₂(Si), which leaves", "length_ang": 1.967, "bond_order": 0.45, "charge": -0.93, "hydrogen_bonds_accepted": 0}, {"atoms": "Si2–N1", "group": "NH₃", "length_ang": 1.936, "bond_order": 0.48, "charge": -0.77, "hydrogen_bonds_accepted": 0, "angle_from_the_leaving_atom": 176}, {"atoms": "Si2–N3", "group": "NH₂", "length_ang": 1.716, "bond_order": 0.82, "charge": -1.02, "hydrogen_bonds_accepted": 1, "angle_from_the_leaving_atom": 91}, {"atoms": "Si2–F4", "group": "F", "length_ang": 1.639, "bond_order": 0.58, "charge": -0.6, "hydrogen_bonds_accepted": 0, "angle_from_the_leaving_atom": 88}, {"atoms": "Si2–O10", "group": "OH", "length_ang": 1.649, "bond_order": 0.73, "charge": -0.9, "hydrogen_bonds_accepted": 1, "angle_from_the_leaving_atom": 87}]}, {"point": "saddle 4", "what": "Between the two ends of its descents, Si2–N5 breaks.", "unstable_mode_per_cm": "43i", "that_mode_mostly_changes": ["Si2–N5"], "free_energy_at_25_C_kJ_per_mol": {"ωB97M-V": -15.2, "PBE0-D3(BJ)": -19.0, "r²SCAN-D4": -21.9, "LC-ωPBE-D3(BJ)": -14.2, "ωB97M-V in C-PCM": -23.5}, "energy_without_thermal_terms_by_ωB97M-V_kJ_per_mol": -81.2, "centre": "Si2", "centre's_charge": 1.94, "centre's_neighbours": [{"atoms": "Si2–N5", "group": "NH₂(Si), which leaves", "length_ang": 3.377, "bond_order": 0, "charge": -1.03, "hydrogen_bonds_accepted": 0}, {"atoms": "Si2–N1", "group": "NH₂", "length_ang": 1.693, "bond_order": 0.83, "charge": -1.03, "hydrogen_bonds_accepted": 1, "angle_from_the_leaving_atom": 68}, {"atoms": "Si2–N3", "group": "NH₃", "length_ang": 1.814, "bond_order": 0.58, "charge": -0.81, "hydrogen_bonds_accepted": 0, "angle_from_the_leaving_atom": 173}, {"atoms": "Si2–F4", "group": "F", "length_ang": 1.607, "bond_order": 0.64, "charge": -0.57, "hydrogen_bonds_accepted": 0, "angle_from_the_leaving_atom": 85}, {"atoms": "Si2–O10", "group": "OH", "length_ang": 1.59, "bond_order": 0.88, "charge": -0.92, "hydrogen_bonds_accepted": 0, "angle_from_the_leaving_atom": 76}]}, {"point": "the products' complex", "molecules": "SiH₈N₂O₂F⁺ + SiH₅N + 3 H₂O", "free_energy_at_25_C_kJ_per_mol": {"ωB97M-V": -103.4, "PBE0-D3(BJ)": -102.1, "r²SCAN-D4": -110.2, "LC-ωPBE-D3(BJ)": -106.7, "ωB97M-V in C-PCM": -103.7}, "energy_without_thermal_terms_by_ωB97M-V_kJ_per_mol": -182.4, "centre": "Si2", "centre's_charge": 1.91, "centre's_neighbours": [{"atoms": "Si2–N5", "group": "NH₂(Si), which leaves", "length_ang": 4.339, "bond_order": 0, "charge": -1.0, "hydrogen_bonds_accepted": 1}, {"atoms": "Si2–N1", "group": "NH₃", "length_ang": 1.925, "bond_order": 0.47, "charge": -0.76, "hydrogen_bonds_accepted": 0}, {"atoms": "Si2–N3", "group": "NH₃", "length_ang": 1.933, "bond_order": 0.48, "charge": -0.78, "hydrogen_bonds_accepted": 0}, {"atoms": "Si2–F4", "group": "F", "length_ang": 1.637, "bond_order": 0.58, "charge": -0.6, "hydrogen_bonds_accepted": 0}, {"atoms": "Si2–O7", "group": "OH", "length_ang": 1.639, "bond_order": 0.75, "charge": -0.9, "hydrogen_bonds_accepted": 1}, {"atoms": "Si2–O9", "group": "OH", "length_ang": 1.651, "bond_order": 0.74, "charge": -0.91, "hydrogen_bonds_accepted": 0}]}], "another_path": {"mechanism": "associative: the centre takes a new group, and the bond breaks afterwards", "points": ["the reactants' complex", "saddle 1", "intermediate 1", "saddle 2", "intermediate 2", {"point": "saddle 5", "what": "Between the two ends of its descents, H21 moves from O7 to N1, H23 moves from O8 to O7 and H30 moves from O11 to O8.", "unstable_mode_per_cm": "448i", "that_mode_mostly_changes": ["O8–H30", "O11–H30"], "free_energy_at_25_C_kJ_per_mol": {"ωB97M-V": -17.4, "PBE0-D3(BJ)": -23.0, "r²SCAN-D4": -31.6, "LC-ωPBE-D3(BJ)": -21.9, "ωB97M-V in C-PCM": -15.2}, "energy_without_thermal_terms_by_ωB97M-V_kJ_per_mol": -91.1, "centre": "Si2", "centre's_charge": 1.81, "centre's_neighbours": [{"atoms": "Si2–N5", "group": "NH(Si), which leaves", "length_ang": 1.73, "bond_order": 0.77, "charge": -1.18, "hydrogen_bonds_accepted": 0}, {"atoms": "Si2–N1", "group": "NH₂", "length_ang": 1.747, "bond_order": 0.74, "charge": -1.01, "hydrogen_bonds_accepted": 1, "angle_from_the_leaving_atom": 126}, {"atoms": "Si2–N3", "group": "NH₃", "length_ang": 1.998, "bond_order": 0.42, "charge": -0.77, "hydrogen_bonds_accepted": 0, "angle_from_the_leaving_atom": 90}, {"atoms": "Si2–F4", "group": "F", "length_ang": 1.714, "bond_order": 0.48, "charge": -0.64, "hydrogen_bonds_accepted": 0, "angle_from_the_leaving_atom": 91}, {"atoms": "Si2–O9", "group": "OH", "length_ang": 1.693, "bond_order": 0.65, "charge": -0.87, "hydrogen_bonds_accepted": 1, "angle_from_the_leaving_atom": 119}], "other_changing_bonds": [{"atoms": "O7–H23", "length_ang": 1.564, "bond_order": 0.18}, {"atoms": "O8–H23", "length_ang": 1.024, "bond_order": 0.66}, {"atoms": "O8–H30", "length_ang": 1.246, "bond_order": 0.39}, {"atoms": "O11–H30", "length_ang": 1.173, "bond_order": 0.45}]}, {"point": "intermediate 4", "what": "an adduct", "molecules": "Si₂H₁₁N₃OF⁺ + 4 H₂O", "free_energy_at_25_C_kJ_per_mol": {"ωB97M-V": -72.3, "PBE0-D3(BJ)": -73.6, "r²SCAN-D4": -76.9, "LC-ωPBE-D3(BJ)": -76.8, "ωB97M-V in C-PCM": -71.9}, "energy_without_thermal_terms_by_ωB97M-V_kJ_per_mol": -155.5, "centre": "Si2", "centre's_charge": 1.85, "centre's_neighbours": [{"atoms": "Si2–N5", "group": "NH(Si), which leaves", "length_ang": 1.715, "bond_order": 0.8, "charge": -1.19, "hydrogen_bonds_accepted": 0}, {"atoms": "Si2–N1", "group": "NH₃", "length_ang": 1.96, "bond_order": 0.45, "charge": -0.76, "hydrogen_bonds_accepted": 0, "angle_from_the_leaving_atom": 93}, {"atoms": "Si2–N3", "group": "NH₃", "length_ang": 1.938, "bond_order": 0.48, "charge": -0.77, "hydrogen_bonds_accepted": 0, "angle_from_the_leaving_atom": 92}, {"atoms": "Si2–F4", "group": "F", "length_ang": 1.642, "bond_order": 0.58, "charge": -0.6, "hydrogen_bonds_accepted": 0, "angle_from_the_leaving_atom": 120}, {"atoms": "Si2–O10", "group": "OH", "length_ang": 1.65, "bond_order": 0.74, "charge": -0.91, "hydrogen_bonds_accepted": 1, "angle_from_the_leaving_atom": 123}]}, {"point": "saddle 6", "what": "Between the two ends of its descents, Si2–O7 forms.", "unstable_mode_per_cm": "52i", "that_mode_mostly_changes": ["Si2–O7"], "free_energy_at_25_C_kJ_per_mol": {"ωB97M-V": -50.3, "PBE0-D3(BJ)": -46.3, "r²SCAN-D4": -51.6, "LC-ωPBE-D3(BJ)": -53.2, "ωB97M-V in C-PCM": -50.7}, "energy_without_thermal_terms_by_ωB97M-V_kJ_per_mol": -120.6, "centre": "Si2", "centre's_charge": 1.86, "centre's_neighbours": [{"atoms": "Si2–N5", "group": "NH(Si), which leaves", "length_ang": 1.713, "bond_order": 0.75, "charge": -1.21, "hydrogen_bonds_accepted": 0}, {"atoms": "Si2–N1", "group": "NH₃", "length_ang": 1.935, "bond_order": 0.47, "charge": -0.75, "hydrogen_bonds_accepted": 0, "angle_from_the_leaving_atom": 101}, {"atoms": "Si2–N3", "group": "NH₃", "length_ang": 1.934, "bond_order": 0.47, "charge": -0.76, "hydrogen_bonds_accepted": 0, "angle_from_the_leaving_atom": 101}, {"atoms": "Si2–F4", "group": "F", "length_ang": 1.656, "bond_order": 0.57, "charge": -0.6, "hydrogen_bonds_accepted": 0, "angle_from_the_leaving_atom": 107}, {"atoms": "Si2–O7", "group": "OH₂", "length_ang": 3.102, "bond_order": 0.04, "charge": -0.82, "hydrogen_bonds_accepted": 0, "angle_from_the_leaving_atom": 170}, {"atoms": "Si2–O9", "group": "OH", "length_ang": 1.664, "bond_order": 0.71, "charge": -0.89, "hydrogen_bonds_accepted": 1, "angle_from_the_leaving_atom": 108}]}, {"point": "intermediate 5", "what": "an adduct", "molecules": "Si₂H₁₃N₃O₂F⁺ + 3 H₂O", "free_energy_at_25_C_kJ_per_mol": {"ωB97M-V": -61.9, "PBE0-D3(BJ)": -56.3, "r²SCAN-D4": -64.5, "LC-ωPBE-D3(BJ)": -66.0, "ωB97M-V in C-PCM": -63.3}, "energy_without_thermal_terms_by_ωB97M-V_kJ_per_mol": -141.9, "centre": "Si2", "centre's_charge": 1.81, "centre's_neighbours": [{"atoms": "Si2–N5", "group": "NH(Si), which leaves", "length_ang": 1.767, "bond_order": 0.67, "charge": -1.2, "hydrogen_bonds_accepted": 0}, {"atoms": "Si2–N1", "group": "NH₃", "length_ang": 1.955, "bond_order": 0.45, "charge": -0.74, "hydrogen_bonds_accepted": 0, "angle_from_the_leaving_atom": 93}, {"atoms": "Si2–N3", "group": "NH₃", "length_ang": 1.954, "bond_order": 0.45, "charge": -0.75, "hydrogen_bonds_accepted": 0, "angle_from_the_leaving_atom": 94}, {"atoms": "Si2–F4", "group": "F", "length_ang": 1.695, "bond_order": 0.51, "charge": -0.64, "hydrogen_bonds_accepted": 0, "angle_from_the_leaving_atom": 94}, {"atoms": "Si2–O7", "group": "OH₂", "length_ang": 1.914, "bond_order": 0.41, "charge": -0.71, "hydrogen_bonds_accepted": 0, "angle_from_the_leaving_atom": 179}, {"atoms": "Si2–O9", "group": "OH", "length_ang": 1.729, "bond_order": 0.59, "charge": -0.89, "hydrogen_bonds_accepted": 1, "angle_from_the_leaving_atom": 94}]}, {"point": "saddle 7", "what": "Between the two ends of its descents, H23 moves from O9 to O10.", "unstable_mode_per_cm": "405i", "that_mode_mostly_changes": ["O9–H23", "O10–H23"], "free_energy_at_25_C_kJ_per_mol": {"ωB97M-V": -49.2, "PBE0-D3(BJ)": -50.1, "r²SCAN-D4": -59.6, "LC-ωPBE-D3(BJ)": -57.8, "ωB97M-V in C-PCM": -46.0}, "energy_without_thermal_terms_by_ωB97M-V_kJ_per_mol": -125.8, "note": "By ωB97M-V, with the thermal terms, it lies under a neighbouring minimum, and so is no barrier from that side.", "centre": "Si2", "centre's_charge": 1.8, "centre's_neighbours": [{"atoms": "Si2–N5", "group": "NH(Si), which leaves", "length_ang": 1.806, "bond_order": 0.62, "charge": -1.17, "hydrogen_bonds_accepted": 1}, {"atoms": "Si2–N1", "group": "NH₃", "length_ang": 1.969, "bond_order": 0.44, "charge": -0.75, "hydrogen_bonds_accepted": 0, "angle_from_the_leaving_atom": 92}, {"atoms": "Si2–N3", "group": "NH₃", "length_ang": 1.966, "bond_order": 0.44, "charge": -0.75, "hydrogen_bonds_accepted": 0, "angle_from_the_leaving_atom": 93}, {"atoms": "Si2–F4", "group": "F", "length_ang": 1.724, "bond_order": 0.49, "charge": -0.65, "hydrogen_bonds_accepted": 0, "angle_from_the_leaving_atom": 176}, {"atoms": "Si2–O7", "group": "OH", "length_ang": 1.723, "bond_order": 0.61, "charge": -0.93, "hydrogen_bonds_accepted": 0, "angle_from_the_leaving_atom": 92}, {"atoms": "Si2–O9", "group": "OH", "length_ang": 1.816, "bond_order": 0.49, "charge": -0.8, "hydrogen_bonds_accepted": 1, "angle_from_the_leaving_atom": 89}], "other_changing_bonds": [{"atoms": "O9–H23", "length_ang": 1.257, "bond_order": 0.37}, {"atoms": "O10–H23", "length_ang": 1.163, "bond_order": 0.47}], "other_imaginary_modes_counted_as_real_per_cm": ["63i"]}, {"point": "intermediate 6", "what": "an adduct", "molecules": "Si₂H₁₂N₃O₂F + H₃O⁺ + 2 H₂O", "free_energy_at_25_C_kJ_per_mol": {"ωB97M-V": -45.3, "PBE0-D3(BJ)": -45.9, "r²SCAN-D4": -55.2, "LC-ωPBE-D3(BJ)": -53.2, "ωB97M-V in C-PCM": -40.8}, "energy_without_thermal_terms_by_ωB97M-V_kJ_per_mol": -125.7, "centre": "Si2", "centre's_charge": 1.8, "centre's_neighbours": [{"atoms": "Si2–N5", "group": "NH(Si), which leaves", "length_ang": 1.811, "bond_order": 0.62, "charge": -1.17, "hydrogen_bonds_accepted": 1}, {"atoms": "Si2–N1", "group": "NH₃", "length_ang": 1.974, "bond_order": 0.43, "charge": -0.75, "hydrogen_bonds_accepted": 0, "angle_from_the_leaving_atom": 93}, {"atoms": "Si2–N3", "group": "NH₃", "length_ang": 1.97, "bond_order": 0.43, "charge": -0.75, "hydrogen_bonds_accepted": 0, "angle_from_the_leaving_atom": 93}, {"atoms": "Si2–F4", "group": "F", "length_ang": 1.73, "bond_order": 0.49, "charge": -0.65, "hydrogen_bonds_accepted": 0, "angle_from_the_leaving_atom": 177}, {"atoms": "Si2–O7", "group": "OH", "length_ang": 1.729, "bond_order": 0.6, "charge": -0.94, "hydrogen_bonds_accepted": 0, "angle_from_the_leaving_atom": 91}, {"atoms": "Si2–O9", "group": "OH", "length_ang": 1.792, "bond_order": 0.52, "charge": -0.84, "hydrogen_bonds_accepted": 1, "angle_from_the_leaving_atom": 90}]}, {"point": "saddle 8", "what": "Between the two ends of its descents, H25 moves from O10 to O11 and H29 moves from O11 to N5.", "unstable_mode_per_cm": "643i", "that_mode_mostly_changes": ["O10–H25", "O11–H25"], "free_energy_at_25_C_kJ_per_mol": {"ωB97M-V": -34.7, "PBE0-D3(BJ)": -39.1, "r²SCAN-D4": -51.0, "LC-ωPBE-D3(BJ)": -44.6, "ωB97M-V in C-PCM": -28.3}, "energy_without_thermal_terms_by_ωB97M-V_kJ_per_mol": -112.0, "centre": "Si2", "centre's_charge": 1.8, "centre's_neighbours": [{"atoms": "Si2–N5", "group": "NH(Si), which leaves", "length_ang": 1.858, "bond_order": 0.58, "charge": -1.12, "hydrogen_bonds_accepted": 1}, {"atoms": "Si2–N1", "group": "NH₃", "length_ang": 1.979, "bond_order": 0.43, "charge": -0.75, "hydrogen_bonds_accepted": 0, "angle_from_the_leaving_atom": 90}, {"atoms": "Si2–N3", "group": "NH₃", "length_ang": 1.971, "bond_order": 0.43, "charge": -0.75, "hydrogen_bonds_accepted": 0, "angle_from_the_leaving_atom": 90}, {"atoms": "Si2–F4", "group": "F", "length_ang": 1.727, "bond_order": 0.47, "charge": -0.64, "hydrogen_bonds_accepted": 0, "angle_from_the_leaving_atom": 90}, {"atoms": "Si2–O7", "group": "OH", "length_ang": 1.74, "bond_order": 0.61, "charge": -0.95, "hydrogen_bonds_accepted": 0, "angle_from_the_leaving_atom": 179}, {"atoms": "Si2–O9", "group": "OH", "length_ang": 1.748, "bond_order": 0.57, "charge": -0.89, "hydrogen_bonds_accepted": 1, "angle_from_the_leaving_atom": 90}], "other_changing_bonds": [{"atoms": "N5–H29", "length_ang": 1.538, "bond_order": 0.24}, {"atoms": "O10–H25", "length_ang": 1.261, "bond_order": 0.38}, {"atoms": "O11–H25", "length_ang": 1.163, "bond_order": 0.47}, {"atoms": "O11–H29", "length_ang": 1.074, "bond_order": 0.59}]}, {"point": "intermediate 7", "what": "an adduct", "molecules": "Si₂H₁₃N₃O₂F⁺ + 3 H₂O", "free_energy_at_25_C_kJ_per_mol": {"ωB97M-V": -96.5, "PBE0-D3(BJ)": -91.6, "r²SCAN-D4": -98.0, "LC-ωPBE-D3(BJ)": -101.8, "ωB97M-V in C-PCM": -101.2}, "energy_without_thermal_terms_by_ωB97M-V_kJ_per_mol": -183.5, "centre": "Si2", "centre's_charge": 1.82, "centre's_neighbours": [{"atoms": "Si2–N5", "group": "NH₂(Si), which leaves", "length_ang": 1.972, "bond_order": 0.44, "charge": -0.93, "hydrogen_bonds_accepted": 0}, {"atoms": "Si2–N1", "group": "NH₃", "length_ang": 1.951, "bond_order": 0.47, "charge": -0.76, "hydrogen_bonds_accepted": 0, "angle_from_the_leaving_atom": 88}, {"atoms": "Si2–N3", "group": "NH₃", "length_ang": 1.959, "bond_order": 0.45, "charge": -0.76, "hydrogen_bonds_accepted": 0, "angle_from_the_leaving_atom": 173}, {"atoms": "Si2–F4", "group": "F", "length_ang": 1.71, "bond_order": 0.49, "charge": -0.63, "hydrogen_bonds_accepted": 0, "angle_from_the_leaving_atom": 88}, {"atoms": "Si2–O7", "group": "OH", "length_ang": 1.713, "bond_order": 0.64, "charge": -0.94, "hydrogen_bonds_accepted": 0, "angle_from_the_leaving_atom": 92}, {"atoms": "Si2–O9", "group": "OH", "length_ang": 1.722, "bond_order": 0.6, "charge": -0.9, "hydrogen_bonds_accepted": 1, "angle_from_the_leaving_atom": 92}]}, {"point": "saddle 9", "what": "Between the two ends of its descents, Si2–N5 breaks.", "unstable_mode_per_cm": "51i", "that_mode_mostly_changes": ["Si2–N5"], "free_energy_at_25_C_kJ_per_mol": {"ωB97M-V": -74.7, "PBE0-D3(BJ)": -67.1, "r²SCAN-D4": -76.5, "LC-ωPBE-D3(BJ)": -74.3, "ωB97M-V in C-PCM": -75.8}, "energy_without_thermal_terms_by_ωB97M-V_kJ_per_mol": -149.7, "centre": "Si2", "centre's_charge": 1.9, "centre's_neighbours": [{"atoms": "Si2–N5", "group": "NH₂(Si), which leaves", "length_ang": 3.062, "bond_order": 0.06, "charge": -1.02, "hydrogen_bonds_accepted": 0}, {"atoms": "Si2–N1", "group": "NH₃", "length_ang": 1.93, "bond_order": 0.48, "charge": -0.76, "hydrogen_bonds_accepted": 0, "angle_from_the_leaving_atom": 77}, {"atoms": "Si2–N3", "group": "NH₃", "length_ang": 1.911, "bond_order": 0.49, "charge": -0.77, "hydrogen_bonds_accepted": 0, "angle_from_the_leaving_atom": 88}, {"atoms": "Si2–F4", "group": "F", "length_ang": 1.654, "bond_order": 0.56, "charge": -0.6, "hydrogen_bonds_accepted": 0, "angle_from_the_leaving_atom": 72}, {"atoms": "Si2–O7", "group": "OH", "length_ang": 1.656, "bond_order": 0.71, "charge": -0.93, "hydrogen_bonds_accepted": 0, "angle_from_the_leaving_atom": 174}, {"atoms": "Si2–O9", "group": "OH", "length_ang": 1.659, "bond_order": 0.72, "charge": -0.89, "hydrogen_bonds_accepted": 1, "angle_from_the_leaving_atom": 74}]}, "the products' complex"]}, "net_reaction": {"about": "That bond's reaction with the neutral reagent, between separate molecules in the continuum with no explicit water, each at 1 mol/L but for water, which is pure. Against eight measured equilibria, ωB97M-V's net reactions are 28 kJ/mol (109%) too favourable for the four in which HF replaces a borate's OH, and 6 (47%) off on average for the rest.", "smiles": "N[Si](N)(F)N[SiH3] + O >> N[SiH3] + N[Si](N)(O)F", "free_energy_at_25_C_kJ_per_mol": {"ωB97M-V": -39.7, "PBE0-D3(BJ)": -36.4, "r²SCAN-D4": -41.8, "LC-ωPBE-D3(BJ)": -35.8, "CCSD(T)": -38.2, "ωB97M-V in C-PCM": -43.9}, "energy_without_thermal_terms_by_ωB97M-V_kJ_per_mol": -24.5}, "other_saddles_or_held_points": {"about": "These are the structures' own B3LYP-D4 energies, with no thermal terms, above the reactants' complex. None is on the paths above.", "list": [{"between": ["intermediate 7", "intermediate 5"], "is_a_saddle": true, "energy_kJ_per_mol": -22.0, "changing_bonds_ang": ["O–H 1.46", "O–H 1.05", "O–H 1.15", "O–H 1.28"]}, {"between": ["intermediate 4", "intermediate 1"], "is_a_saddle": true, "energy_kJ_per_mol": -7.0, "changing_bonds_ang": ["O–H 1.22", "O–H 1.20", "O–H 1.02", "O–H 1.57"]}]}, "starts_in_the_search": 9234, "doubts": ["Some of these results are doubtful; see the notes after them."], "series": ["Si–NHSiH₃, with NH₂ or F on the centre, in which what changes is the number of F groups on the centre", "Si(NH₂)₂F–NHSiH₃ with each etchant"], "structures_ang": {"the separate cluster": ["N 1.978 -0.869 -0.623", "Si 0.960 0.347 0.002", "N 0.680 -0.005 1.632", "F 1.819 1.703 -0.305", "N -0.572 0.676 -0.695", "Si -2.114 -0.007 -0.296", "H 1.685 -1.843 -0.571", "H 2.507 -0.700 -1.476", "H 1.382 -0.459 2.212", "H -0.009 0.494 2.191", "H -0.570 1.290 -1.511", "H -3.070 0.368 -1.366", "H -2.635 0.493 1.004", "H -2.042 -1.488 -0.196"], "the reactants' complex": ["N 0.145 -1.710 -0.159", "Si -0.314 -1.137 -1.821", "N -1.804 -1.681 -2.354", "F 0.804 -1.915 -2.684", "N -0.189 0.534 -1.795", "Si -1.064 1.737 -2.706", "O -0.869 2.134 1.264", "O -1.267 -0.457 1.914", "O 2.451 -0.704 1.142", "O 1.618 1.705 0.205", "O 0.983 -1.091 3.382", "H 1.100 -1.412 0.151", "H 0.120 -2.735 -0.079", "H -2.679 -1.272 -2.031", "H -1.938 -2.608 -2.754", "H 3.349 -1.066 1.170", "H -0.326 3.013 -2.562", "H -1.142 1.351 -4.136", "H -2.449 1.914 -2.203", "H -1.211 0.516 1.712", "H 0.498 0.941 -1.140", "H -0.501 -1.327 0.575", "H 0.116 -0.858 2.972", "H -0.830 2.726 2.030", "H -2.185 -0.633 2.172", "H 2.051 -0.855 2.039", "H 2.312 2.369 0.087", "H 0.060 2.076 0.931", "H 1.104 -0.455 4.103", "H 2.057 0.900 0.574"], "saddle 1": ["N 0.549 1.969 1.523", "Si 1.324 0.486 1.441", "N 1.524 -0.095 -0.288", "F 2.877 0.851 1.740", "N 1.015 -0.840 2.448", "Si -0.417 -1.632 3.037", "O 0.103 -0.979 -3.363", "O 0.616 1.543 -2.377", "O -1.177 0.000 0.537", "O -1.705 2.151 -1.156", "O -1.248 -2.011 -1.223", "H -0.447 2.101 1.383", "H 0.989 2.739 2.024", "H 1.253 0.611 -1.016", "H 2.505 -0.344 -0.475", "H 1.878 -1.262 2.801", "H -0.017 -2.373 4.258", "H -1.462 -0.639 3.381", "H -0.988 -2.601 2.069", "H -0.425 -0.948 -4.175", "H 0.973 -0.939 -0.489", "H -0.760 -1.682 -2.022", "H -0.241 1.900 -2.026", "H 1.091 2.288 -2.775", "H 0.288 -0.038 -3.136", "H -1.957 0.003 1.112", "H -2.494 1.951 -1.683", "H -1.598 1.382 -0.547", "H -1.281 -0.787 -0.067", "H -0.769 -2.804 -0.937"], "intermediate 1": ["N 0.138 1.822 -1.677", "Si 0.937 0.493 -0.442", "N 0.670 -0.736 -1.629", "F 1.488 -0.615 0.715", "N 2.309 1.505 -0.221", "Si 3.645 1.212 0.846", "O -0.452 0.818 0.580", "O -2.699 0.925 -0.579", "O -1.021 -0.629 2.569", "O -2.021 -2.819 1.264", "O -2.079 -1.585 -1.289", "H 0.003 2.737 -1.233", "H 0.738 1.985 -2.493", "H 0.643 -0.497 -2.619", "H 1.176 -1.612 -1.503", "H -1.366 -1.470 2.176", "H 4.368 -0.047 0.536", "H 3.243 1.162 2.274", "H 4.589 2.346 0.668", "H -3.455 0.990 0.026", "H 2.383 2.365 -0.763", "H -0.778 1.546 -2.047", "H -1.389 0.957 0.152", "H -0.605 0.217 1.418", "H -2.656 -0.030 -0.871", "H -0.267 -0.888 3.121", "H -2.882 -3.128 1.590", "H -1.449 -3.603 1.291", "H -2.087 -2.073 -0.437", "H -1.127 -1.347 -1.425"], "saddle 2": ["N 0.485 -0.260 1.899", "Si 0.798 -0.753 0.264", "N -0.813 -1.910 0.333", "F 2.120 0.313 0.133", "N 1.747 -2.087 -0.272", "Si 3.429 -2.051 -0.684", "O -0.953 2.202 1.564", "O -3.319 1.313 0.624", "O -0.044 0.159 -0.937", "O 0.418 2.786 -0.916", "O -2.395 0.116 -1.467", "H 1.280 0.110 2.419", "H -0.081 -0.841 2.514", "H -1.649 -1.415 0.661", "H -1.055 -2.312 -0.579", "H 1.313 -3.005 -0.354", "H 3.806 -3.437 -1.065", "H 3.729 -1.160 -1.834", "H 4.298 -1.633 0.447", "H -0.504 2.560 0.772", "H -0.479 1.347 1.736", "H -2.482 1.700 1.006", "H -3.915 2.063 0.481", "H -0.680 -2.702 0.970", "H -1.209 0.121 -1.222", "H 0.237 1.113 -1.020", "H 1.331 3.113 -0.882", "H -0.014 3.306 -1.612", "H -2.559 0.622 -2.280", "H -2.841 0.621 -0.699"], "intermediate 2": ["N 1.037 0.365 1.807", "Si 1.249 -0.547 0.333", "N -0.385 -1.582 0.778", "F 2.599 0.404 -0.131", "N 2.169 -2.005 0.213", "Si 3.851 -2.129 -0.172", "O -0.953 2.305 1.588", "O -2.812 0.520 0.897", "O 0.380 -0.019 -1.033", "O -2.481 2.354 -2.941", "O -2.120 0.215 -1.523", "H 1.862 0.871 2.126", "H 0.612 -0.103 2.608", "H -1.204 -0.985 0.944", "H -0.647 -2.225 0.024", "H 1.712 -2.895 0.404", "H 4.202 -3.573 -0.111", "H 4.182 -1.637 -1.535", "H 4.726 -1.405 0.787", "H -0.754 2.903 0.850", "H -0.187 1.661 1.619", "H -2.206 1.256 1.198", "H -3.716 0.795 1.111", "H -0.269 -2.156 1.619", "H -1.109 0.112 -1.379", "H 0.887 0.578 -1.604", "H -2.522 3.159 -2.399", "H -3.318 2.343 -3.435", "H -2.277 1.060 -2.069", "H -2.506 0.360 -0.575"], "saddle 3": ["N -0.864 0.653 3.122", "Si 0.028 0.450 1.686", "N -1.510 1.112 0.639", "F 1.409 -0.107 2.528", "N -0.035 -1.096 0.752", "Si 0.757 -2.547 1.412", "O 0.537 3.375 -1.178", "O 0.696 -2.908 -2.895", "O 0.910 1.661 0.921", "O -0.680 1.279 -2.364", "O 0.915 -0.636 -1.545", "H -1.813 1.008 3.183", "H -0.468 0.435 4.031", "H -2.376 0.594 0.823", "H -1.355 1.077 -0.377", "H -0.994 -1.337 0.477", "H 2.216 -2.449 1.207", "H 0.228 -3.687 0.623", "H 0.431 -2.759 2.839", "H -0.217 -3.239 -2.919", "H -1.709 2.093 0.862", "H -0.046 4.102 -0.910", "H 0.962 -2.853 -3.827", "H 0.814 -1.467 -2.097", "H 0.664 2.831 -0.364", "H 1.844 1.688 1.175", "H -0.267 2.135 -2.077", "H -0.890 1.374 -3.305", "H 0.323 0.075 -1.948", "H 0.491 -0.855 -0.471"], "intermediate 3": ["N 2.197 0.390 -0.518", "Si 0.953 -0.545 0.634", "N 0.809 -1.829 -0.495", "F 2.115 -0.571 1.789", "N -0.227 -1.470 1.907", "Si -0.821 -0.494 3.321", "O 0.562 1.193 -2.861", "O -1.227 -0.801 -2.363", "O -2.685 0.428 -0.312", "O -0.091 0.728 0.711", "O 0.172 2.920 -0.793", "H 2.525 1.265 -0.095", "H 1.782 0.643 -1.433", "H -0.589 -1.253 -1.764", "H 1.508 -1.957 -1.226", "H -1.046 -1.827 1.397", "H -1.122 -1.461 4.399", "H -2.042 0.205 2.887", "H 0.250 0.429 3.733", "H 0.425 -2.731 -0.223", "H 0.244 2.448 -1.658", "H 0.695 1.368 -3.804", "H -1.868 -0.392 -1.738", "H 0.254 -2.314 2.243", "H -1.838 0.529 0.175", "H -3.214 -0.180 0.227", "H -0.134 0.488 -2.799", "H 0.053 1.569 0.193", "H 3.039 -0.163 -0.711", "H -0.678 3.386 -0.823"], "saddle 4": ["N -1.023 -1.102 0.302", "Si -0.169 -0.268 1.503", "N 0.844 -1.519 2.340", "F -1.074 0.260 2.721", "N -2.062 1.797 -0.381", "Si -2.514 2.936 0.840", "O 2.573 -2.604 0.478", "O 0.846 -2.096 -1.612", "O 1.520 0.122 -3.080", "O 0.840 0.870 1.038", "O 0.909 2.017 -1.266", "H -1.653 -0.496 -0.231", "H 0.128 -1.783 -1.004", "H 1.529 -1.975 1.667", "H 1.405 -1.119 3.105", "H -1.208 1.998 -0.907", "H -3.031 4.240 0.334", "H -3.582 2.335 1.678", "H -1.316 3.216 1.666", "H 0.287 -2.277 2.759", "H 1.572 2.722 -1.321", "H 2.737 -3.552 0.597", "H 2.035 -2.532 -0.348", "H -2.794 1.493 -1.025", "H 0.959 0.164 -3.869", "H 1.262 -0.716 -2.623", "H 0.474 -2.852 -2.093", "H 0.872 1.316 0.124", "H -1.518 -1.953 0.580", "H 1.152 1.357 -1.972"], "the products' complex": ["N 1.703 0.586 2.254", "Si 1.176 -0.854 1.089", "N 0.738 -2.387 -0.003", "F 1.825 -1.891 2.177", "N 0.116 1.355 -2.492", "Si -0.568 2.367 -1.238", "O -0.391 -0.418 1.293", "O -0.684 -1.294 -2.270", "O 2.179 -0.212 -0.054", "O -2.403 -1.366 -0.172", "O -1.569 1.757 2.567", "H 1.266 0.519 3.179", "H 2.716 0.612 2.405", "H 0.277 -2.121 -0.895", "H 0.100 -3.030 0.479", "H -0.819 -1.638 -3.166", "H -0.669 3.797 -1.635", "H -1.933 1.881 -0.927", "H 0.301 2.260 -0.048", "H -0.215 1.556 -3.439", "H 1.138 1.343 -2.520", "H 1.437 1.499 1.870", "H -3.092 -0.686 -0.224", "H -1.142 -0.819 0.771", "H -1.145 0.977 2.146", "H 2.239 -0.619 -0.930", "H -1.941 -1.338 -1.046", "H -0.381 -0.344 -2.375", "H -1.825 1.451 3.449", "H 1.567 -2.940 -0.245"], "saddle 5": ["N 0.434 -0.275 1.825", "Si 0.816 -0.717 0.179", "N -0.713 -2.002 0.205", "F 2.098 0.420 0.131", "N 1.876 -1.996 -0.304", "Si 3.568 -1.860 -0.630", "O -0.985 2.150 1.515", "O -3.282 1.445 0.561", "O -0.052 0.114 -1.014", "O 0.293 2.856 -0.927", "O -2.586 0.195 -1.387", "H 1.214 0.084 2.376", "H -0.118 -0.904 2.405", "H -1.586 -1.564 0.514", "H -0.903 -2.395 -0.723", "H 1.500 -2.936 -0.411", "H 4.045 -3.219 -1.003", "H 3.880 -0.944 -1.758", "H 4.361 -1.407 0.543", "H -0.539 2.527 0.726", "H -0.506 1.287 1.673", "H -3.731 0.863 1.196", "H -2.401 1.734 0.994", "H -0.550 -2.798 0.830", "H -1.567 0.137 -1.294", "H 0.207 1.060 -1.107", "H 1.177 3.255 -0.901", "H -0.207 3.393 -1.562", "H -2.776 0.699 -2.197", "H -2.964 0.797 -0.454"], "intermediate 4": ["N 2.704 -0.376 -0.317", "Si 1.072 -0.816 0.674", "N -0.397 -1.317 1.835", "F 2.031 -1.769 1.606", "N 0.293 -1.476 -0.705", "Si 0.658 -1.550 -2.403", "O -2.191 1.306 -1.445", "O -0.982 1.808 2.574", "O -2.680 0.331 1.036", "O 0.993 0.780 1.085", "O 0.338 2.346 -1.147", "H 3.382 0.034 0.335", "H 2.581 0.327 -1.055", "H -1.291 -0.860 1.574", "H -0.561 -2.329 1.831", "H -0.633 -1.863 -0.520", "H -0.536 -2.095 -3.088", "H 1.832 -2.420 -2.679", "H 0.979 -0.204 -2.946", "H -0.212 -1.065 2.812", "H -1.271 1.670 -1.400", "H -2.561 0.655 0.104", "H 0.278 1.139 1.680", "H -2.163 0.625 -2.134", "H -1.736 1.407 2.076", "H -3.633 0.228 1.168", "H -1.048 2.763 2.420", "H 0.656 1.845 -0.363", "H 3.180 -1.182 -0.737", "H 0.915 2.061 -1.872"], "saddle 6": ["N 0.845 1.642 -0.800", "Si 0.885 0.245 0.538", "N 1.104 -1.534 1.262", "F 2.487 0.117 0.138", "N 0.813 1.178 1.973", "Si -0.613 1.697 2.801", "O 1.198 -1.834 -1.743", "O -2.130 -2.173 0.989", "O -0.669 -0.109 0.062", "O -2.097 0.613 -2.150", "O -0.005 -0.270 -3.691", "H 1.641 2.280 -0.711", "H 0.871 1.267 -1.756", "H 1.963 -1.623 1.813", "H 1.167 -2.207 0.489", "H -1.776 -3.055 0.793", "H -0.189 2.436 4.015", "H -1.456 2.592 1.964", "H -1.467 0.550 3.206", "H -0.772 0.134 -3.214", "H 1.701 1.465 2.385", "H -0.007 2.208 -0.736", "H -1.634 0.414 -1.301", "H 2.132 -1.915 -1.984", "H 0.531 0.478 -3.994", "H -1.153 -0.894 0.425", "H -2.259 1.568 -2.134", "H -2.248 -2.163 1.952", "H 0.807 -1.275 -2.456", "H 0.328 -1.832 1.863"], "intermediate 5": ["N 0.356 1.599 -0.354", "Si 0.330 -0.031 0.724", "N 0.492 -1.754 1.630", "F 1.974 0.222 1.047", "N -0.222 0.818 2.172", "Si -1.837 1.008 2.709", "O 0.959 -0.963 -0.826", "O 3.549 -0.970 -1.413", "O -1.274 -0.380 0.183", "O -2.488 0.704 -1.991", "O -0.276 -0.480 -3.094", "H 1.008 2.277 0.051", "H 0.632 1.472 -1.333", "H 1.172 -1.690 2.393", "H 0.796 -2.522 1.024", "H 3.904 -0.081 -1.573", "H -1.806 1.768 3.990", "H -2.706 1.770 1.768", "H -2.539 -0.279 2.977", "H -0.548 -1.262 -3.599", "H 0.496 1.248 2.751", "H -0.563 2.050 -0.365", "H -2.120 0.402 -1.122", "H 1.940 -0.936 -1.026", "H -1.118 -0.031 -2.828", "H -1.461 -1.298 -0.056", "H -2.441 1.672 -1.965", "H 3.721 -1.456 -2.236", "H 0.465 -0.832 -1.696", "H -0.394 -2.043 2.057"], "saddle 7": ["N 0.053 1.742 -2.070", "Si -0.396 -0.059 -1.412", "N -0.712 -1.932 -0.903", "F 0.182 -0.659 -2.922", "N -0.889 0.571 0.208", "Si -2.440 1.260 0.551", "O -2.008 0.066 -2.007", "O 3.282 0.840 2.632", "O 1.315 -0.196 -0.819", "O 1.979 -1.080 1.333", "O -0.451 -1.241 2.328", "H 0.763 2.205 -1.495", "H 0.415 1.724 -3.028", "H -0.754 -2.539 -1.726", "H -1.606 -2.034 -0.415", "H 3.269 0.724 3.596", "H -2.378 1.816 1.931", "H -2.856 2.376 -0.343", "H -3.508 0.230 0.526", "H -0.896 -2.093 2.198", "H -0.137 1.084 0.674", "H -0.770 2.351 -2.078", "H 1.670 -0.647 0.299", "H -2.129 -0.267 -2.906", "H 1.111 -1.234 1.819", "H 1.927 -0.522 -1.495", "H 2.479 -0.375 1.841", "H 4.224 0.871 2.401", "H -0.745 -0.666 1.568", "H 0.008 -2.319 -0.286"], "intermediate 6": ["N 0.062 1.672 -2.166", "Si -0.401 -0.094 -1.417", "N -0.766 -1.939 -0.827", "F 0.100 -0.769 -2.929", "N -0.847 0.614 0.189", "Si -2.367 1.368 0.532", "O -2.031 0.051 -1.974", "O 3.445 0.713 2.523", "O 1.297 -0.255 -0.866", "O 1.980 -1.111 1.341", "O -0.404 -1.119 2.352", "H 0.807 2.136 -1.639", "H 0.384 1.604 -3.136", "H -0.844 -2.575 -1.625", "H -1.651 -1.996 -0.317", "H 4.184 0.328 3.023", "H -2.259 1.984 1.884", "H -2.768 2.457 -0.401", "H -3.468 0.374 0.577", "H -0.878 -1.962 2.276", "H -0.070 1.124 0.614", "H -0.744 2.303 -2.167", "H 1.705 -0.727 0.366", "H -2.177 -0.305 -2.860", "H 1.098 -1.200 1.841", "H 1.881 -0.611 -1.552", "H 2.535 -0.414 1.818", "H 2.950 1.235 3.176", "H -0.709 -0.564 1.577", "H -0.043 -2.322 -0.212"], "saddle 8": ["N -0.648 1.456 -2.242", "Si -0.555 -0.284 -1.304", "N -0.613 -2.042 -0.416", "F -2.232 -0.514 -1.644", "N -1.008 0.547 0.295", "Si -2.664 0.971 0.656", "O -0.119 -1.053 -2.804", "O 3.924 1.029 2.364", "O 1.138 -0.042 -0.941", "O 2.192 -0.779 1.347", "O 0.035 -0.560 2.409", "H -0.321 2.246 -1.680", "H -0.074 1.438 -3.090", "H -0.733 -2.789 -1.105", "H -1.381 -2.134 0.255", "H 3.635 1.948 2.243", "H -2.655 1.771 1.910", "H -3.334 1.792 -0.385", "H -3.461 -0.255 0.899", "H -0.351 -1.428 2.613", "H -0.397 1.356 0.446", "H -1.602 1.681 -2.540", "H 1.885 -0.477 0.434", "H -0.882 -1.336 -3.324", "H 1.109 -0.708 1.988", "H 1.705 -0.320 -1.674", "H 2.831 -0.096 1.687", "H 4.803 0.993 1.955", "H -0.478 -0.163 1.553", "H 0.250 -2.250 0.094"], "intermediate 7": ["N -0.830 -0.009 1.075", "Si -0.575 -1.067 -0.545", "N -0.765 -2.651 0.593", "F -2.278 -1.086 -0.701", "N -0.557 0.620 -1.566", "Si -2.117 1.283 -2.181", "O -0.334 -2.002 -1.960", "O 2.394 -0.552 2.106", "O 1.113 -0.952 -0.230", "O 2.717 2.144 1.868", "O 0.461 2.522 0.396", "H -1.818 0.084 1.324", "H -0.359 -0.414 1.890", "H -0.812 -3.493 0.011", "H -1.612 -2.650 1.170", "H 1.961 -0.766 1.239", "H -1.789 2.517 -2.932", "H -2.733 0.294 -3.083", "H -2.959 1.613 -1.017", "H 0.063 3.374 0.623", "H 0.072 0.441 -2.358", "H -0.448 0.950 0.985", "H 2.689 1.158 1.973", "H -1.147 -2.247 -2.423", "H 1.303 2.463 0.917", "H 1.663 -1.381 -0.900", "H 3.538 2.324 1.384", "H 3.199 -1.091 2.134", "H -0.075 1.355 -1.016", "H 0.031 -2.780 1.225"], "saddle 9": ["N -0.546 0.945 -2.116", "Si -0.629 -0.716 -1.136", "N -0.785 -2.044 0.228", "F -2.127 -0.205 -0.657", "N -0.253 1.376 1.068", "Si -1.762 1.858 1.764", "O -0.865 -1.709 -2.440", "O 2.426 0.918 -2.504", "O 1.001 -0.684 -0.827", "O 2.337 -0.995 1.568", "O 0.052 -1.526 2.998", "H -0.565 1.746 -1.476", "H 0.309 1.043 -2.679", "H -0.104 -2.797 0.084", "H -1.713 -2.480 0.225", "H 3.045 0.430 -3.070", "H -1.648 2.780 2.933", "H -2.556 2.562 0.728", "H -2.470 0.641 2.225", "H -0.209 -0.765 3.537", "H 0.347 2.110 0.688", "H -1.347 1.054 -2.746", "H 1.892 -0.861 0.697", "H -1.768 -1.815 -2.773", "H 0.931 -1.284 2.617", "H 1.575 -0.097 -1.376", "H 2.782 -0.155 1.755", "H 2.951 1.637 -2.118", "H 0.326 0.734 1.608", "H -0.625 -1.700 1.194"]}, "notes_on_the_results": {"doubts": ["For intermediate 2: a further imaginary mode of 106i cm⁻¹ remained, though it was pushed along that mode and relaxed again."]}, "run_times": ["search by a learned potential (OrbMol-v2) plus a model of solvation (30 atoms): 647 s on 32 vCPUs (AMD EPYC).", "convergence of saddles, with the descents to their ends, by B3LYP-D4 in C-PCM water, in PySCF, 11 runs (30 atoms): 331 to 1,331 s each on 8 vCPUs (AMD EPYC, Intel Xeon).", "relaxation of the lowest candidates by B3LYP-D4 in C-PCM water, in PySCF, 10 runs (30 atoms): 117 to 660 s each on 8 vCPUs (AMD EPYC, Intel Xeon).", "vibrations by B3LYP-D4 in C-PCM water, in PySCF, 18 runs (30 atoms): 486 to 968 s each on 32 vCPUs (AMD EPYC, Intel Xeon).", "def2-TZVPD single points in PySCF, in four functionals in SMD water, and in ωB97M-V also in C-PCM and a vacuum, 24 runs (3 to 30 atoms): 18 to 1,392 s each on 4 vCPUs (AMD EPYC, Intel Xeon).", "search by a learned potential (OrbMol-v2) plus a model of solvation, 2 runs (14 to 16 atoms): 185 to 562 s each on 16 vCPUs (AMD EPYC).", "relaxation of the lowest candidates by B3LYP-D4 in C-PCM water, in PySCF, 5 runs (3 to 16 atoms): 17 to 169 s each on 4 vCPUs (AMD EPYC).", "vibrations by B3LYP-D4 in C-PCM water, in PySCF (14 atoms): 147 s on 16 vCPUs (AMD EPYC).", "vibrations by B3LYP-D4 in C-PCM water, in PySCF, 4 runs (3 to 16 atoms): 7 to 362 s each on 4 vCPUs (AMD EPYC).", "search by a learned potential (OrbMol-v2) plus a model of solvation, 3 runs (3 to 10 atoms): 10 to 41 s each on 4 vCPUs (AMD EPYC)."]}